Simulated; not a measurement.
{"formula": "PbCu2(AsO4)(OH)3·2H2O", "space_group": "P2_1/c", "property": "effective masses", "method": {"name": "r²SCAN+rVV10 without spin–orbit coupling or phonons, as the bare bands' conductivity masses, averaged over each edge's carriers at 300 K", "program": "The DFT code and BoltzTraP2 26.3.1"}, "notes": ["The layers lie in the ab plane.", "A carrier's mass is the harmonic mean over directions.", "The distance to the next band is the least at one k-point, among the states within 0.1 eV of the edge.", "The moments are held in their order, which a real crystal may have lost at 300 K. Another order, even of nearly the same energy, can halve or double a heavy mass.", "Values are capped at 50 mₑ. A heavier mass is only rough, and the interpolation's noise can make it far too light.", "The remaining notes are on the crystal's structure and ground state.", "r²SCAN binds monovalent Cu in oxides too weakly against divalent Cu and the metal, by about 0.1 eV for each Cu atom in our test against measurement. So it makes Cu₂O unstable against CuO and Cu, though the real one is stable.", "Without a U, the gap in r²SCAN+rVV10 of a compound with moments on an open d shell can be several times too narrow.", "r²SCAN+rVV10 can choose the wrong magnetic order, or give one to a crystal that really has none."], "caution": "Some of these results are doubtful; see the notes after them.", "structure": {"cell": {"a": 5.793, "b": 7.972, "c": 18.27, "beta": 105.73}, "sites": [["Pb", "4e", 0.0563, 0.2388, 0.2993], ["Cu", "4e", 0.1256, 0.1363, 0.6191], ["Cu", "4e", 0.3727, 0.6341, 0.8793], ["H", "4e", 0.2764, 0.667, 0.5789], ["H", "4e", 0.1023, 0.6209, 0.361], ["H", "4e", -0.0079, 0.1791, 0.9679], ["H", "4e", 0.2079, 0.4541, 0.9623], ["H", "4e", 0.3057, 0.5806, 0.0598], ["H", "4e", 0.2311, -0.0492, 0.9727], ["H", "4e", 0.6331, 0.5588, 0.5785], ["As", "4e", 0.4739, 0.4666, 0.7109], ["O", "4e", -0.1688, 0.2037, 0.972], ["O", "4e", 0.0857, 0.7334, 0.3391], ["O", "4e", 0.1507, 0.4821, 0.9079], ["O", "4e", 0.2507, -0.036, 0.7273], ["O", "4e", 0.2615, 0.4896, 0.758], ["O", "4e", 0.3264, 0.0407, 0.563], ["O", "4e", 0.4728, 0.6289, 0.6519], ["O", "4e", 0.4124, 0.2145, 0.1568], ["O", "4e", 0.218, 0.0447, 0.9363]], "relaxed_in": "r²SCAN+rVV10", "starting_structure": "a measured one from the Crystallography Open Database"}, "values": {"electron_mass_mₑ": "over 50", "electron_masses_by_direction_mₑ": {"at 8° from a": "over 50", "at 8° from the normal to the ab plane": "over 50", "along b": "over 50"}, "electron_mass_within_layers_mₑ": "over 50", "electron_density_of_states_mass_mₑ": 20, "effective_density_of_conduction_states_at_300_K_per_cm3": 2.2e+21, "distance_to_the_next_conduction_band_of_its_spin_eV": 0.0, "hole_mass_mₑ": 30, "hole_masses_by_direction_mₑ": {"at 26° from [10−1]": 16, "at 30° from [101]": "over 50", "along b": "over 50"}, "hole_mass_within_layers_mₑ": 30, "hole_density_of_states_mass_mₑ": 12, "effective_density_of_valence_states_at_300_K_per_cm3": 9.9e+20, "distance_to_the_next_valence_band_of_its_spin_eV": 0.0}, "ground_state": {"method": "r²SCAN+rVV10", "program": "dft", "energy_above_hull_meV_per_atom": 23, "magnetic_order": "antiferromagnetic"}, "notes_on_the_results": {"notes": ["Electrons: 52 mₑ at 8° from a, 150 at 8° from the normal to the ab plane and 490 along b, with a harmonic mean of 110. Within the layers the mass runs from 52 mₑ along a to 490 along b, with a harmonic mean of 94. Their density-of-states mass, with all bands and valleys, is 19.8 mₑ. At the edge's own wavevector, the next band of its spin lies 0.01 eV higher. Among the states within 0.1 eV of the edge, that vertical distance falls to zero.", "Holes: 15.6 mₑ at 26° from [10−1], 56 at 30° from [101] and 57 along b, with a harmonic mean of 30.2. Within the layers the mass runs from 19.9 mₑ along a to 57 along b, with a harmonic mean of 29.5, or 28.4 with the heavier counted as 50. Their density-of-states mass, with all bands and valleys, is 11.6 mₑ. At the edge's own wavevector, the next band of its spin lies 0.03 eV lower. Among the states within 0.1 eV of the edge, that vertical distance falls to zero.", "The gap of these bands, 1.76 eV, is well under HSE06's, 4.06, but HSE06 can overstate the gaps of such compounds, so either may be the nearer.", "The magnetic cell is twice as large as the crystal's primitive cell. That folds the bands, so the next band can be the same one, brought from another wavevector.", "A check of the slopes at some points suggests that the interpolation makes the holes about 8% too light.", "The remaining notes are on the crystal's structure and ground state.", "The crystal's relaxation moved far from the starting structure."], "on_the_method": {"known_error": "We have no test on magnets or on bands as narrow as its electrons' and holes', whose masses depend strongly on the functional, and whose real carriers often hop as small polarons."}}, "run_times": {"this_property": ["r²SCAN+rVV10 single point with band energies, 9 runs (160 atoms, 32 k-points, spin-polarised): from 4.7 min (bands at 2 k-points) to 17 min (bands at 108 k-points) on 16 vCPUs (Intel Xeon), summing to 1.8 h.", "BoltzTraP2, band interpolation and Boltzmann transport (160 atoms, 48 bands, 57 irreducible k-points): 5 s on 4 vCPUs (Intel Xeon).", "Together these used 30 vCPU-hours."]}}